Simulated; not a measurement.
{"formula": "Y5In2As", "space_group": "I4/mcm", "property": "relaxed structure and formation energy", "method": {"name": "r²SCAN", "program": "dft", "known_error": "On alloys and other crystals with few anions or none in our tests, it missed measured formation enthalpies by 0.05 eV per atom and volumes by 1.5% on average. Its competing phases and elements may have used any of our builds. Put on one zero, their energies agreed within 0.13 meV per atom in nine of ten, but about one magnetic run in fifty ended in another state."}, "notes": ["DFT took every step of the relaxation. No distortion of lower symmetry was looked for, except any that an order of spins or orbitals brings, so the crystal may be unstable against one.", "The hull is built from a list of measured and predicted phases of these elements, in the same method. Most of those were relaxed by a learned potential and then loosely by DFT, which in a few left the potential's cell as it was.", "In our tests the cohesive energies of 22 transition metals missed by 0.4 eV per atom on average, and a compound carries its elements' errors in proportion.", "The states at the Fermi level are averaged over about 0.1 eV.", "A label such as Y1 counts that element's sites, in the structure's order.", "Our list of phases has no other structure of this formula, so none was compared."], "caution": "Some of these results are doubtful; see the notes after them.", "values": {"formation_energy_eV_per_atom": -0.67, "energy_above_hull_meV_per_atom": 156, "cohesive_energy_eV_per_atom": 4.2, "band_gap_eV": 0.0, "states_at_fermi_level_per_eV_per_atom": 0.62, "unenhanced_sommerfeld_coefficient_mJ_per_K2_per_mol_of_atoms": 1.47, "density_g_per_cm3": 5.72, "volume_Å3_per_atom": 27.2, "magnetic_order": "none", "dimensions_of_bonding": 3, "is_polar": false, "nearest_neighbours_Å": {"Y–In": 3.04, "Y–As": 3.12}, "neighbours": {"Y1": "2 As at 3.12 Å, 4 In at 3.21 Å and 8 Y at 3.68 Å", "Y2": "3 In (1 at 3.04 and 2 at 3.14 Å), 7 Y at 3.30 to 3.79 Å and 2 As at 3.38 Å", "In": "8 Y (2 at 3.04, 4 at 3.14 and 2 at 3.21 Å) and 1 In at 3.37 Å", "As": "10 Y (2 at 3.12 and 8 at 3.38 Å)"}, "lowest_mixture_of_other_formulas": [{"formula": "Y2In", "space_group": "P6_3/mmc", "share_of_atoms": 0.75, "formation_energy_eV_per_atom": -0.495, "structure_is_from": "the Materials Project"}, {"formula": "YAs", "space_group": "Fm-3m", "share_of_atoms": 0.25, "formation_energy_eV_per_atom": -1.816, "structure_is_from": "the Materials Project"}], "energy_above_that_mixture_meV_per_atom": 156}, "structure": {"cell": {"a": 8.351, "c": 12.48}, "sites": [["Y", "4c", 0, 0, 0], ["Y", "16l", 0.1566, 0.6566, 0.1519], ["In", "8h", 0.3574, 0.8574, 0], ["As", "4a", 0, 0, 0.25]], "relaxed_in": "r²SCAN", "before_relaxation": {"source": "a guess, made by putting other elements into a known structure and scaling its cell", "space_group": "I4/mcm", "cell": {"a": 8.143, "c": 12.941}, "sites": [["Y", "4c", 0, 0, 0], ["Y", "16l", 0.155, 0.655, 0.143], ["In", "8h", 0.354, 0.854, 0], ["As", "4a", 0, 0, 0.25]]}}, "notes_on_the_results": {"notes": ["Started from a learned potential's guess instead, DFT relaxes the crystal into another form, which isn't clearly lower.", "The formation energy is relative to hcp Y (ferromagnetic in r²SCAN, unlike the real metal; the moments lower that metal by about 40 meV per Y atom), tetragonal In and black As (not its usual form).", "No lower state came from starting with parallel or opposed spins."]}, "run_times": {"relaxation_and_ground_state": ["The learned potential PET-MAD, first guess at the structure, which DFT may not use (16 atoms): 19 s on 4 vCPUs (AMD EPYC).", "r²SCAN single point, 12 runs (16 atoms): from 13 s (75 k-points, light settings) to 56 s (75 k-points, spin-polarised, light settings) on 4 vCPUs (Intel Xeon), summing to 6.3 min.", "r²SCAN single point, 20 runs (spin-polarised): from 14 s (16 atoms, 200 k-points) to 4.2 min (32 atoms, 64 k-points, light settings) on 16 vCPUs, summing to 20 min.", "r²SCAN relaxation, 4 runs: from 7 s (16 atoms, 75 k-points, 6 steps) to 1.9 min (32 atoms, 75 k-points, spin-polarised, 6 steps) on 16 vCPUs, summing to 2.7 min.", "r²SCAN single point with band energies (16 atoms, 5×5×5 k-mesh, bands at 59 k-points): 16 s on 16 vCPUs (Intel Xeon).", "Together these used 6.6 vCPU-hours."]}}